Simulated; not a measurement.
{"film": "amorphous In–Ga–Zn oxide (In:Ga:Zn = 4:2:3)", "defect": "one added H", "method": "Plane-wave PAW DFT in VASP 6.6.1, with the potentials In_d, Ga_d_GW, Zn, O and H, at 450 eV, in a periodic amorphous cell of about 72 metal atoms, made self-consistent at the one k-point (¼, ¼, ¼). Each run begins with a rough one in PBEsol, which in a charged cell gives a BRMIX warning, as it starts from neutral atoms. Every run is a single point at a structure that r²SCAN relaxed in our DFT code, in a cell that a learned potential had quenched. A defect's structure is a minimum from a search about one site. It needn't be the lowest there, nor its charge the stable one. The cell has one defect for about 100 O, and a uniform background cancels any charge. Its O are matched to the perfect film's by the least movement, which also names any vacant site, and a distance from the defect is from the nearest of that site and its H. r²SCAN and LAK are meta-GGAs, and HSE06 is a screened hybrid. A hyperfine coupling, as ESR or ENDOR sees it, is between the cell's one unpaired electron and a nucleus, with the atoms at rest, scalar relativity and no spin–orbit coupling. It has an isotropic (Fermi contact) part and a dipolar one, and its principal values include both. The core's polarisation is included for O, and left out for the metals. The nuclear g-factors are 5.586 for ¹H, −0.758 for ¹⁷O, 1.231 for ¹¹⁵In, 1.344 for ⁶⁹Ga and 0.350 for ⁶⁷Zn, from PySCF's table. An atom's spin is that within its own sphere, so the atoms' spins add up to less than one, and H's small sphere holds only about 37% of a neutral H atom's. The spread is the share of the atoms over which the spin lies, by the participation ratio of their spins' sizes. The pattern's standard deviation is that in field of all the ESR lines together, resolved splittings included, from the couplings of all the cell's In, Ga and H, taken as those isotopes, over all directions, at a g of 2 and in a much greater field. It isn't one line's width, and where one nucleus gives most of it, ESR may see separate lines. In, Ga and Zn count as bonded to O within 2.65, 2.35 and 2.5 Å, and to H within 2.45, 2.2 and 2.25, and H to O within 1.3.", "film's_making": "The film is modelled by 6 cubic, periodic and stoichiometric cells of 168 atoms, with no surface and no hydrogen of their own. A learned potential cooled each from a melt, at 10 K/ps from 1,900 to 700 K, at no pressure. 2 more of this film's cells were dropped for beginning to crystallise. r²SCAN relaxed the cells to zero pressure, though a cube keeps a shear stress of about 1 GPa, and aged them: it put a vacancy (neutral, and +2) or a proton at each O, or a hydride beside each metal atom, relaxed, undid that and relaxed again, and kept any form that was over 0.04 eV lower with no O–O or metal–metal bond. A wider search can still find lower ones. A sputtered or ALD film isn't made so, and its structure may differ.", "known_errors": "Such a form is almost never the stable one, and many sites have none. Of about 2,100, 99% lay over the mean of the two neighbouring charges in HSE06, and a neutral H atom by 1.7 to 3.2 eV. In eight small radicals in r²SCAN, each element's largest principal values were on average within 3% of those of PySCF with all electrons. In another, whose spin lies in a p orbital of O, r²SCAN's isotropic part there was 50% too large, and HSE06's 4%. At a Zn with spin in its d shell, the core's term that is left out can exceed the isotropic coupling. In six defects' cells in r²SCAN, four k-points moved the largest isotropic coupling by at most 3%, though in three the gap closed, so a larger cell, which wasn't tried, might not hold the electron so. LAK's and HSE06's values are at r²SCAN's structure, and would differ at their own. No second code has repeated a film.", "lab_check": "Against the largest principal values at ten nuclei, of interstitial Zn in ZnSe, H in CaF₂, muonium in MgO and the radicals ZnH, GaO and InO, HSE06's median miss was 5%, with eight within 30%, which passes our bars of 15% and three quarters. r²SCAN's was 5%, and LAK's 6%. But the only Ga and In among them, in GaO and InO, were 46 and 68% too small in HSE06, 30 and 44% in r²SCAN, and 10 and 12% in LAK. We found no measured coupling of a vacancy, or in a film.", "series": "Hyperfine couplings: added H atoms in amorphous In–Ga–Zn oxide (In:Ga:Zn = 4:2:3)", "cell": {"name": "cell 1, site 121", "atoms_with_no_defect": "In32 Ga16 Zn24 O96", "side_Å": 12.83, "film's_density_g/cm³": 6.04}, "charge": "0", "hydrogen_is": "H on metal", "atoms_within_4_Å_of_the_defect_or_described_below,_by_their_numbers_in_this_cell,_xyz_in_Å": "H 168: 0.00 0.00 0.00; Zn 66: 0.66 1.66 -0.01; O 161: -0.22 -1.92 0.80; O 158: 1.12 0.77 1.69; O 135: -0.20 1.12 -2.15; Ga 46: 0.01 -0.67 -2.49; O 121: 1.43 -1.53 -1.57; Zn 62: -1.81 1.81 -1.12; In 20: 0.01 -0.89 2.70; O 98: -1.10 2.71 0.44; O 92: -2.99 0.39 -0.65; O 115: -1.64 -1.49 -2.17; O 96: -1.70 0.39 2.59; In 29: -1.97 -2.44 -0.26; In 12: 1.49 -3.00 0.21; Ga 37: 3.02 -0.47 -1.46; O 124: 3.31 0.86 -0.14; In 15: 3.04 -0.22 1.76; O 116: 1.66 3.14 -0.72; O 166: 3.21 -1.76 0.25; Zn 55: -3.13 -0.52 1.99; O 97: 2.10 -1.54 3.00; In 9: -0.90 2.09 -3.97; Zn 49: 1.54 2.21 2.98", "about_this_form": ["This form is a minimum in r²SCAN, but not in HSE06. Relaxing it in HSE06 in our DFT code led to another structure, with a move of 1.1 Å and a formation energy about 2.2 eV lower, whose highest electron lies in the conduction band. All values here, HSE06's included, are at r²SCAN's structure."], "electrons": "one fewer than O²⁻, OH⁻, H⁻ and H₂ need, as with a neutral H atom or a hole on O", "spin's_spread": {"r²SCAN": 0.031, "LAK": 0.031, "HSE06": 0.028}, "atom_with_the_most_spin_in_its_sphere": {"r²SCAN": "H 168", "LAK": "H 168", "HSE06": "H 168"}, "nuclei,_which_are_any_H_and_the_atoms_with_the_most_spin_or_contact_density": [{"nucleus": "¹H of atom 168", "neighbours_(and_how_many_O_each_metal_has)": "Zn at 1.78 Å (4 O); nearest O at 2.09 and 2.16 Å", "spin_in_s,_p_and_d": {"r²SCAN": "0.258 0.002 0.000", "LAK": "0.261 0.002 0.000", "HSE06": "0.273 0.001 0.000"}, "isotropic_coupling_MHz": {"r²SCAN": 996, "LAK": 1002, "HSE06": 1035}, "principal_values_MHz": {"r²SCAN": [992, 996, 998], "LAK": [999, 1003, 1005], "HSE06": [1031, 1036, 1038]}}, {"nucleus": "¹⁷O of atom 158", "neighbours_(and_how_many_O_each_metal_has)": "Zn at 1.97 Å (4 O), Zn at 1.99 Å (4 O), In at 2.16 Å (6 O), In at 2.24 Å (6 O); H at 2.16 Å", "from_the_defect_Å": 2.16, "in_the_perfect_film": "Zn at 1.93 Å (4 O), Zn at 2.01 Å (4 O), In at 2.17 Å (6 O), In at 2.24 Å (6 O)", "moved_from_there_Å": 0.15, "spin_in_s,_p_and_d": {"r²SCAN": "0.008 0.133 0.000", "LAK": "0.009 0.143 0.000", "HSE06": "0.009 0.128 0.000"}, "isotropic_coupling_MHz": {"r²SCAN": -70, "LAK": -77, "HSE06": -68}, "principal_values_MHz": {"r²SCAN": [-44, -44, -122], "LAK": [-51, -51, -128], "HSE06": [-43, -43, -118]}}, {"nucleus": "¹⁷O of atom 161", "neighbours_(and_how_many_O_each_metal_has)": "In at 2.10 Å (5 O), In at 2.11 Å (5 O), In at 2.17 Å (6 O); H at 2.09 Å", "from_the_defect_Å": 2.09, "in_the_perfect_film": "In at 2.08 Å (5 O), In at 2.09 Å (5 O), In at 2.15 Å (6 O)", "moved_from_there_Å": 0.07, "spin_in_s,_p_and_d": {"r²SCAN": "0.006 0.084 0.000", "LAK": "0.006 0.094 0.000", "HSE06": "0.006 0.077 0.000"}, "isotropic_coupling_MHz": {"r²SCAN": -47.2, "LAK": -53.5, "HSE06": -44.3}, "principal_values_MHz": {"r²SCAN": [-30.9, -31.1, -79.7], "LAK": [-36.3, -36.5, -87.7], "HSE06": [-28.9, -29.2, -74.7]}}, {"nucleus": "⁶⁷Zn of atom 66", "neighbours": "O at 1.92, 1.97, 2.10 and 2.38 Å; H at 1.78 Å; nearest metal Zn at 2.72 Å", "from_the_defect_Å": 1.78, "in_the_perfect_film": "O at 1.92, 1.93, 2.10 and 2.18 Å; nearest metal Zn at 2.74 Å", "moved_from_there_Å": 0.1, "spin_in_s,_p_and_d": {"r²SCAN": "0.004 0.020 0.041", "LAK": "0.003 0.019 0.043", "HSE06": "0.006 0.023 0.036"}, "isotropic_coupling_MHz": {"r²SCAN": 14.1, "LAK": 10.9, "HSE06": 19.8}, "principal_values_MHz": {"r²SCAN": [1.5, 11.3, 29.5], "LAK": [-1.9, 8.0, 26.6], "HSE06": [7.9, 16.0, 35.5]}}, {"nucleus": "⁶⁷Zn of atom 49", "neighbours": "O at 1.93, 1.95, 1.96 and 1.99 Å; nearest metal Zn at 2.99 Å", "from_the_defect_Å": 4.02, "in_the_perfect_film": "O at 1.95, 1.96, 1.96 and 2.01 Å; nearest metal Zn at 3.01 Å", "moved_from_there_Å": 0.11, "spin_in_s,_p_and_d": {"r²SCAN": "0.000 0.003 0.007", "LAK": "0.000 0.003 0.007", "HSE06": "0.000 0.003 0.004"}, "isotropic_coupling_MHz": {"r²SCAN": 0.6, "LAK": 0.4, "HSE06": 0.7}, "principal_values_MHz": {"r²SCAN": [-0.3, -1.2, 3.5], "LAK": [-0.7, -1.6, 3.3], "HSE06": [-0.1, -0.6, 3.0]}}, {"nucleus": "¹¹⁵In of atom 9", "neighbours": "O at 2.15, 2.17, 2.18, 2.20, 2.22 and 2.25 Å; nearest metal Zn at 2.98 Å", "from_the_defect_Å": 4.58, "in_the_perfect_film": "O at 2.13, 2.19, 2.20, 2.21, 2.22 and 2.28 Å; nearest metal Zn at 2.98 Å", "moved_from_there_Å": 0.06, "spin_in_s,_p_and_d": {"r²SCAN": "0.002 0.004 0.002", "LAK": "0.002 0.004 0.002", "HSE06": "0.002 0.003 0.002"}, "isotropic_coupling_MHz": {"r²SCAN": 63.9, "LAK": 59.9, "HSE06": 49.2}, "principal_values_MHz": {"r²SCAN": [58.5, 59.1, 74.2], "LAK": [54.4, 55.0, 70.4], "HSE06": [44.0, 44.5, 59.1]}}, {"nucleus": "¹¹⁵In of atom 20", "neighbours": "O at 2.14, 2.16, 2.17, 2.21, 2.24 and 2.33 Å; nearest metal Zn at 3.15 Å", "from_the_defect_Å": 2.84, "in_the_perfect_film": "O at 2.14, 2.15, 2.17, 2.20, 2.24 and 2.37 Å; nearest metal Zn at 3.16 Å", "moved_from_there_Å": 0.05, "spin_in_s,_p_and_d": {"r²SCAN": "-0.002 -0.002 0.000", "LAK": "-0.002 -0.003 0.000", "HSE06": "-0.002 -0.002 0.000"}, "isotropic_coupling_MHz": {"r²SCAN": -43.7, "LAK": -50.7, "HSE06": -42.0}, "principal_values_MHz": {"r²SCAN": [-42.8, -43.7, -44.6], "LAK": [-49.3, -51.0, -52.0], "HSE06": [-41.1, -42.0, -42.9]}}, {"nucleus": "¹¹⁵In of atom 29", "neighbours": "O at 2.02, 2.10, 2.16, 2.18 and 2.20 Å; nearest metal Ga at 3.04 Å", "from_the_defect_Å": 3.14, "in_the_perfect_film": "O at 2.02, 2.08, 2.17, 2.18 and 2.20 Å; nearest metal Ga at 3.04 Å", "moved_from_there_Å": 0.03, "spin_in_s,_p_and_d": {"r²SCAN": "-0.001 -0.001 0.000", "LAK": "-0.001 -0.002 0.000", "HSE06": "-0.001 -0.001 0.000"}, "isotropic_coupling_MHz": {"r²SCAN": -29.9, "LAK": -36.2, "HSE06": -27.4}, "principal_values_MHz": {"r²SCAN": [-29.2, -29.4, -31.0], "LAK": [-35.2, -35.5, -37.9], "HSE06": [-26.8, -27.0, -28.3]}}], "ESR_pattern's_standard_deviation_mT": {"whole": {"r²SCAN": 20.0, "LAK": 20.5, "HSE06": 20.1}, "without_the_nucleus_that_adds_most": {"r²SCAN": 9.3, "LAK": 9.9, "HSE06": 7.9}}, "run_times": ["r²SCAN single point with spin, and hyperfine couplings, in VASP (169 atoms): 2,220 s on 16 vCPUs (AMD EPYC).", "LAK single point with spin, and hyperfine couplings, in VASP (169 atoms): 1,642 s on 16 vCPUs (AMD EPYC).", "HSE06 single point with spin, and hyperfine couplings, in VASP (169 atoms): 3,879 s on 32 vCPUs (AMD EPYC)."]}